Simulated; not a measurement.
{"material": "amorphous C₈₃Si₁₇ at 2.499 g/cm³", "family": "covalent amorphous films", "design": {"base": "C", "second": "Si", "second_percent": 17, "third": null, "third_percent": 0, "fourth": null, "fourth_percent": 0, "packing": 83}, "nominal_atomic_percent": {"C": 83.0, "Si": 17.0}, "method": "One cell of this glass, which learned potentials quenched from the melt and DFT then relaxed. One cell's values scatter about the glass's. Springs hindered gas molecules from forming while it was hot, and where there is Si they also hinder any O from bonding to C or H. The density is an input. So fast a quench leaves far more dangling bonds than a real film has, and the composition may really crystallise or unmix. VASP then calculated the cells in r²SCAN+rVV10 at one k-point, without spin. A cell counts as relaxed if no force is over 0.15 eV/Å. A learned potential proposes how the ions follow a strain or a field, and directions in which it slides are pinned. That can leave one cell's modulus a fifth too high. The moduli are Voigt's averages, an upper bound. Neighbours are counted within 0.4 Å of the sum of their covalent radii but not across four-membered rings, and their means are over the atoms other than hydrogen. The mean bond length averages each kind of bond's median, and leaves out bonds to hydrogen. The formation energy is from the elements' crystals and molecules, whose runs had their own cutoff and k-meshes, with no correction. The electrons' responses are plain r²SCAN's. The spectrum is of independent electrons on a finer mesh, with the empty bands raised by HSE06's shift. The index is at 633 nm, from ε∞ in a finite field, with that spectrum's dispersion. A defect's absorption can pull a cell's index below √ε∞.", "check_against_measurements": {"summary": "Against measurements on deposited films, at their measured densities, this method's mean error, and its root-mean-square error in a change, were: Young's modulus 15% high and 31% (9 cases, and 4 with no value); index 31% high and 76% (10 cases, and 7 with no value); dielectric constant κ 4% low and 23% (13 cases, and 1 with no value). Over amorphous materials of all sorts, they were 1% high and 2% for 50 bond lengths, and 1% high and 13% for 53 coordination numbers. The index did no better than predicting no change. No formation energy or thermal conductivity was compared.", "properties": {"Young's modulus": {"bar": "missed, with an error in a change of 31%, against a bar of 22% and 143% for predicting no change", "least_change_taken_as_resolved": "37%"}, "dielectric constant κ": {"bar": "missed, with an error in a change of 23%, against a bar of 15% and 40% for predicting no change", "least_change_taken_as_resolved": "27%"}, "mean bond length": {"bar": "missed, with an error in a change of 2.7% among films, against a bar of 2% and 22% for predicting no change", "least_change_taken_as_resolved": "4%"}, "mean coordination number": {"bar": "missed, with an error in a change of 13% (15% among films), against a bar of 10% and 69% for predicting no change", "least_change_taken_as_resolved": "17%"}}, "failed": {"refractive index": "an error in a change of 76%, against a bar of 3.5% and 18% for predicting no change"}}, "atoms_in_the_cell": {"C": 83, "Si": 17}, "density_g_per_cm3": 2.499, "youngs_modulus_gpa": 284.2, "mean_coordination": 3.42, "mean_bond_length_angstrom": 1.639, "formation_energy_ev_per_atom": 0.568, "pressure_gpa": -3.947, "bulk_modulus_gpa": 166.466, "shear_modulus_gpa": 116.911, "hse06_gap_between_levels_at_gamma_ev": 0.367, "failures": ["It gave no response to a field. Its gap in r²SCAN is under 0.25 eV, which is too narrow for a finite field."], "structure_from_the_learned_potential": {"cubic_cell_side_angstrom": 9.932, "positions_angstrom": {"C": [[6.222, 9.845, 4.404], [1.685, 8.335, 4.199], [3.762, 8.714, 2.908], [6.074, 8.267, 8.866], [6.297, 0.364, 5.864], [7.631, 9.753, 7.02], [2.278, 8.934, 8.907], [3.4, 2.307, 4.522], [8.241, 4.185, 0.142], [5.761, 7.268, 2.272], [4.313, 7.132, 6.097], [3.829, 2.136, 7.308], [7.655, 5.341, 2.197], [3.478, 0.736, 7.657], [5.911, 1.39, 0.824], [0.293, 0.104, 6.216], [1.18, 4.77, 8.639], [7.381, 2.0, 8.859], [5.185, 1.941, 9.673], [7.318, 8.689, 8.201], [6.523, 1.8, 6.394], [6.578, 3.622, 4.293], [2.283, 0.294, 8.244], [5.393, 2.473, 7.262], [4.731, 8.813, 8.709], [8.643, 2.452, 5.398], [0.906, 4.197, 0.152], [5.454, 1.003, 2.117], [0.13, 0.427, 3.165], [6.973, 6.591, 2.835], [6.091, 7.194, 9.802], [4.55, 9.709, 7.677], [5.256, 9.467, 6.471], [3.542, 8.395, 9.428], [0.265, 4.335, 7.674], [1.94, 4.482, 1.202], [0.274, 1.259, 7.176], [9.257, 5.67, 1.73], [2.235, 6.961, 0.985], [1.111, 1.256, 8.278], [2.108, 5.797, 1.938], [8.176, 1.095, 1.361], [9.442, 4.566, 0.679], [2.447, 5.449, 8.264], [8.464, 7.124, 9.806], [2.757, 2.145, 1.033], [6.97, 4.309, 5.738], [0.174, 4.697, 4.443], [3.438, 6.455, 3.875], [7.618, 6.926, 4.041], [3.541, 7.441, 0.563], [5.124, 8.151, 3.073], [6.449, 0.517, 3.043], [3.263, 5.558, 2.823], [2.863, 3.541, 1.602], [7.746, 0.472, 2.561], [1.015, 8.29, 9.224], [0.458, 7.521, 4.204], [5.008, 6.896, 0.93], [5.585, 8.628, 4.386], [8.509, 8.123, 8.777], [2.824, 1.222, 3.99], [4.994, 8.314, 5.711], [8.239, 3.273, 8.918], [7.273, 1.389, 0.384], [7.113, 5.068, 0.784], [8.812, 9.806, 3.322], [9.837, 8.483, 8.377], [5.948, 2.243, 8.614], [7.221, 2.794, 5.43], [3.964, 4.288, 2.424], [9.011, 2.154, 6.889], [2.926, 7.891, 3.652], [7.707, 4.179, 3.333], [7.71, 1.374, 7.4], [4.006, 6.081, 5.146], [8.831, 9.244, 6.17], [4.197, 4.661, 5.468], [0.082, 8.691, 6.923], [9.572, 6.799, 0.691], [7.235, 6.458, 0.103], [9.121, 3.379, 7.87], [0.962, 7.375, 0.405]], "Si": [[2.937, 3.326, 6.012], [5.434, 4.388, 6.853], [9.264, 3.158, 3.769], [2.865, 6.94, 7.289], [4.7, 3.571, 4.009], [3.614, 0.699, 2.385], [5.144, 4.997, 0.903], [4.058, 4.754, 8.818], [9.823, 1.689, 1.84], [1.099, 2.246, 0.03], [0.98, 7.256, 6.029], [1.051, 4.741, 6.051], [3.592, 2.55, 9.272], [0.542, 5.945, 3.135], [1.335, 0.188, 4.509], [8.243, 5.299, 4.74], [8.647, 8.374, 4.462]]}}, "structure_relaxed_by_dft": {"cubic_cell_side_angstrom": 9.932, "positions_angstrom": {"C": [[6.235, 9.829, 4.397], [1.706, 8.306, 4.348], [3.724, 8.713, 2.911], [6.07, 8.292, 8.85], [6.322, 0.353, 5.88], [7.608, 9.776, 6.983], [2.262, 8.96, 8.944], [3.419, 2.277, 4.549], [8.228, 4.195, 0.138], [5.769, 7.315, 2.258], [4.312, 7.098, 6.098], [3.808, 2.129, 7.341], [7.65, 5.348, 2.192], [3.457, 0.723, 7.67], [5.939, 1.32, 0.815], [0.271, 0.143, 6.203], [1.166, 4.751, 8.672], [7.395, 1.996, 8.855], [5.197, 1.827, 9.653], [7.3, 8.701, 8.176], [6.523, 1.818, 6.39], [6.586, 3.653, 4.285], [2.253, 0.288, 8.266], [5.393, 2.471, 7.269], [4.714, 8.819, 8.702], [8.654, 2.487, 5.397], [0.887, 4.185, 0.166], [5.476, 0.974, 2.122], [0.178, 0.338, 3.082], [6.974, 6.607, 2.83], [6.089, 7.212, 9.791], [4.522, 9.719, 7.675], [5.22, 9.481, 6.455], [3.532, 8.409, 9.426], [0.261, 4.348, 7.678], [1.918, 4.476, 1.228], [0.267, 1.276, 7.17], [9.249, 5.676, 1.716], [2.237, 6.963, 0.968], [1.094, 1.253, 8.275], [2.108, 5.81, 1.928], [8.212, 1.105, 1.355], [9.429, 4.564, 0.681], [2.443, 5.394, 8.303], [8.461, 7.153, 9.811], [2.793, 2.147, 1.008], [6.967, 4.347, 5.752], [0.196, 4.707, 4.429], [3.484, 6.454, 3.865], [7.631, 6.924, 4.038], [3.529, 7.438, 0.546], [5.097, 8.163, 3.068], [6.475, 0.492, 3.032], [3.272, 5.573, 2.818], [2.846, 3.546, 1.616], [7.769, 0.445, 2.54], [1.0, 8.322, 9.253], [0.427, 7.51, 4.203], [5.012, 6.916, 0.924], [5.54, 8.652, 4.38], [8.503, 8.153, 8.772], [2.81, 1.228, 3.981], [4.939, 8.338, 5.706], [8.235, 3.282, 8.921], [7.302, 1.35, 0.369], [7.109, 5.083, 0.787], [8.836, 9.779, 3.289], [9.833, 8.525, 8.382], [5.958, 2.204, 8.619], [7.218, 2.829, 5.434], [3.972, 4.29, 2.417], [9.009, 2.176, 6.887], [2.927, 7.89, 3.682], [7.711, 4.18, 3.309], [7.723, 1.398, 7.397], [4.028, 6.068, 5.144], [8.829, 9.274, 6.167], [4.177, 4.636, 5.484], [0.089, 8.739, 6.93], [9.566, 6.828, 0.704], [7.226, 6.467, 0.091], [9.111, 3.392, 7.867], [0.947, 7.398, 0.422]], "Si": [[2.946, 3.273, 6.033], [5.429, 4.381, 6.865], [9.269, 3.162, 3.769], [2.847, 6.776, 7.217], [4.702, 3.566, 4.013], [3.61, 0.697, 2.369], [5.153, 5.009, 0.922], [4.076, 4.707, 8.86], [9.847, 1.696, 1.888], [1.089, 2.232, 0.051], [1.055, 7.408, 5.99], [1.074, 4.654, 6.048], [3.632, 2.516, 9.297], [0.547, 5.957, 3.127], [1.326, 0.177, 4.492], [8.246, 5.286, 4.722], [8.646, 8.398, 4.479]]}}, "run_times": ["melt and quenches on learned NEPs in LAMMPS, and an anneal on PET-MAD-S 1.6, 6 runs (100 atoms): 4,167 to 4,296 s each on 4 vCPUs (Intel Xeon).", "r²SCAN+rVV10 relaxation in VASP, 5 runs (100 atoms): 409 to 537 s each on 16 vCPUs (AMD EPYC, Intel Xeon).", "r²SCAN response to a field in VASP, with no result, 3 runs: 41 to 55 s each on 16 vCPUs (AMD EPYC, Intel Xeon).", "r²SCAN+rVV10 elastic constants in VASP, 5 runs (100 atoms): 377 to 1,365 s each on 16 vCPUs (AMD EPYC, Intel Xeon).", "HSE06 levels in VASP, 4 runs (100 atoms): 72 to 221 s each on 16 vCPUs (AMD EPYC).", "r²SCAN optical spectrum in VASP, 4 runs (100 atoms): 376 to 608 s each on 16 vCPUs (AMD EPYC).", "r²SCAN response to a field in VASP (100 atoms): 1,089 s on 16 vCPUs (Intel Xeon).", "r²SCAN+rVV10 force constants in VASP (100 atoms): 514 s on 16 vCPUs (Intel Xeon)."]}